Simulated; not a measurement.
{"formula": "Tl2SeS2", "space_group": "Cmc2_1", "property": "spin–orbit splittings at the band edges", "method": {"name": "r²SCAN with spin–orbit coupling", "program": "dft", "known_error": "In our tests on 11 semiconductors with no atom heavier than tellurium, r²SCAN's split-off energies were typically 5% under the measured ones (in Carrier and Wei, arXiv:cond-mat/0403409), while its gaps are usually too narrow, and its spin splittings have had only one test against measurement (Sakano et al., arXiv:1205.3005)."}, "notes": ["The bands, and so the gap, were made self-consistent with spin–orbit coupling, with no atom moved.", "Coordinates of k are in the reciprocal axes of the conventional cell.", "The remaining notes are on the crystal's structure and ground state.", "Without spin–orbit coupling, a narrow gap in r²SCAN+rVV10 of a compound of Sb, Te, Hg or Tl can be too wide as well as too narrow."], "values": {"r²SCAN_gap_without_the_coupling_eV": 0.8, "r²SCAN_gap_with_the_coupling_eV": 0.7, "valence_top_at": "near k = (0, 1, 0.42)", "conduction_bottom_at": "near k = (0.01, 0.44, 0)", "valence_spin_splitting_meV": 0, "conduction_spin_splitting_meV": 120}, "structure": {"cell": {"a": 7.117, "b": 10.297, "c": 7.334}, "sites": [["Tl", "4a", 0, 0.072, 0], ["Tl", "4a", 0, 0.4021, 0.1883], ["Se", "4a", 0, 0.278, 0.6314], ["S", "8b", 0.2428, 0.3291, 0.8121]], "relaxed_in": "r²SCAN+rVV10", "starting_structure": "a calculated one, made by putting other elements into a structure from the Materials Project or the Crystallography Open Database and relaxing it with the learned potential PET-OMat"}, "ground_state": {"method": "r²SCAN+rVV10", "program": "dft", "energy_above_hull_meV_per_atom": 29, "magnetic_order": "none"}, "notes_on_the_results": {"notes": ["Without the coupling, neither edge is a threefold level that lies clear of the other bands, so no split-off energy is given.", "Spins at the valence edge: the band's two branches lie within 1 meV of each other. The edge lies 0.071 Å⁻¹ from the zone-boundary point k = (0, 1, 0.5), where time reversal makes them meet, and 22 meV higher than the band there. That is more than the splitting, so the edge has been moved by something else, and no linear coefficient describes it.", "Spins at the conduction edge: the band's two branches lie 120 meV apart, with their spins roughly along [1 0 0]. The edge is a valley away from the k-points at which time reversal makes them meet, so it has no linear coefficient."]}, "run_times": {"this_property": ["r²SCAN single point, 2 runs (10 atoms): 10 s (45 k-points) and 21 s (144 k-points) on 4 vCPUs (Intel Xeon).", "r²SCAN single point with band energies (10 atoms, 96 k-points, bands at 96 k-points): 12 s on 16 vCPUs (Intel Xeon).", "r²SCAN single point with band energies (10 atoms, 96 k-points, bands at 19 k-points): 23 s on 4 vCPUs (Intel Xeon).", "r²SCAN+SOC single point with band energies (10 atoms, 60 k-points, with a search for the band edges over many further k-points): 37 s on 16 vCPUs (Intel Xeon).", "Together these used 17 vCPU-minutes."]}}